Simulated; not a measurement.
{"formula": "Li2SrHfF8", "space_group": "I-4", "property": "band gap", "method": {"name": "HSE06, without phonons or spin–orbit coupling, but for the values that name the coupling", "program": "dft"}, "notes": ["HSE06's band edges were sought on its k-mesh, at points where the ground state's bands lie at or near their edges, and where its own levels pointed to a narrower gap. So a place that symmetry doesn't fix is usually taken from those bands, and is only rough.", "The change that spin–orbit coupling makes to the gap is from HSE06 made self-consistent with it.", "Coordinates of k are in the reciprocal axes of the conventional cell."], "structure": {"cell": {"a": 5.157, "c": 10.922}, "sites": [["Li", "2a", 0, 0, 0], ["Li", "2c", 0, 0.5, 0.25], ["Sr", "2b", 0, 0, 0.5], ["Hf", "2d", 0, 0.5, 0.75], ["F", "8g", 0.1304, 0.2849, 0.9077], ["F", "8g", 0.1854, 0.7883, 0.3135]], "relaxed_in": "r²SCAN", "starting_structure": "a calculated one, made by putting other elements into a structure from the Materials Project or the Crystallography Open Database and relaxing it with the learned potential PET-OMat"}, "values": {"band_gap_eV": 9.46, "gap_type": "indirect", "valence_top_at": "near k = (0.11, 0.23, 0.96)", "conduction_bottom_at": "zone-boundary point k = (0.5, 0.5, 0)", "least_direct_gap_eV": 9.52, "least_direct_gap_at": "zone-boundary point k = (0.5, 0.5, 0)", "band_gap_with_spin_orbit_eV": 9.44, "least_direct_gap_with_spin_orbit_eV": 9.51}, "ground_state": {"method": "r²SCAN", "program": "dft", "energy_above_hull_meV_per_atom": 5, "band_gap_eV": 7.8, "band_gap_with_spin_orbit_eV": 7.78, "magnetic_order": "none"}, "notes_on_the_results": {"on_the_method": {"known_error": "In our tests on 19 halides to which it gave over 6 eV, HSE06 was 2 eV narrower than the measured gap on average."}}, "run_times": {"this_property": ["HSE06 single point with band energies, 2 runs (12 atoms, 32 k-points): 20 s (bands at 2 k-points) and 26 s (bands at 4 k-points) on 16 vCPUs (Intel Xeon).", "HSE06+SOC single point with band energies (12 atoms, 32 k-points, bands at 2 k-points): 2.4 min on 16 vCPUs (Intel Xeon).", "Together these used 50 vCPU-minutes."]}}